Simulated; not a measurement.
{"formula": "HgSe", "space_group": "P3_221", "property": "point defect", "of": {"defect": "Br on Se's site"}, "method": {"name": "HSE06 supercell at one k-point, with the atoms held where r²SCAN+rVV10 left them after a search in PBEsol, and corrected for its size", "program": "VASP 6.6.1, with our DFT code for the band gap and the permittivities, and pydefect 0.10.1 for the correction", "known_error": "Twenty donors' levels were 0.13 eV from measured ones on average, but the eight deeper than 0.1 eV were 0.3 off and the worst 1.2."}, "notes": ["Charges from +1 to −1 were calculated, in a supercell of 54 atoms whose images lie 12.3 Å apart. There, at one mean-value k-point, away from Γ, VASP relaxed ten defect structures with PBEsol, and then, with r²SCAN+rVV10, the best at each charge that the defect held. A relaxation stops, often at its first step in the second functional, once it is predicted to gain under 4 meV more in the first or 8 meV in the second, and that gain is counted. One that runs out of steps may have up to 50 meV left. The size correction (after Kumagai and Oba) uses a static permittivity of 20 to 29 by axis.", "Only the nearest neighbours are listed, so longer bonds may be left out.", "A shallow level's depth isn't the hybrid's own, since the model takes its mass and permittivity from the study in r²SCAN.", "The remaining notes are on the crystal's structure and ground state.", "Without spin–orbit coupling, a narrow gap in r²SCAN+rVV10 of a compound of Sb, Te, Hg or Tl can be too wide as well as too narrow."], "caution": "Some of these results are doubtful; see the notes after them.", "structure": {"cell": {"a": 4.299, "c": 9.793}, "sites": [["Hg", "3a", 0.3041, 0, "2/3"], ["Se", "3b", 0.4857, 0, "1/6"]], "relaxed_in": "r²SCAN+rVV10", "starting_structure": "a calculated one from the Materials Project"}, "values": {"host_band_gap_eV": 1.42, "stable_charges": [1, 0], "further_charges_may_be_stable": true, "transition_levels": [{"charges": "+1/0", "above_valence_band_eV": 1.41, "below_conduction_band_eV": 0.01, "kind": "shallow donor"}]}, "ground_state": {"method": "r²SCAN+rVV10", "program": "our DFT code", "energy_above_hull_meV_per_atom": 0, "magnetic_order": "none"}, "notes_on_the_results": {"notes": ["VASP then ran HSE06 on two of the defect's structures and on the perfect cell, with the atoms held. Those are the states that were stable in r²SCAN or might become so, and the hybrid hasn't tested any other charge. The valence-band top is the perfect cell's highest level, moved by r²SCAN's step from its k-point to the true top, and the gap of 1.4 eV is HSE06's by our DFT code. These values leave out spin–orbit coupling, which narrows the ground state's gap by 0.02 eV.", "As the Fermi level rises through the gap, the defect's charge goes from +1 to 0. (+1/0) is shallow: no deeper state of its electron was found, and a hydrogen-like model with a calculated band mass of 0.57 free-electron masses binds it by roughly 0.015 eV. No negative state was found to be stable in the gap.", "Counting from the valence-band top, the study from r²SCAN+rVV10's energies, in the same gap, has (+1/0) shallow, about 0.015 eV from the conduction-band bottom by a hydrogen-like model.", "At a charge of +1, it has 4 Hg at 2.77 to 3.36 Å, where Se had 4 Hg at 2.52 to 3.12 Å.", "At a charge of −1 the extra electrons spread widely from each of the search's usual starting structures that settled in PBEsol, whose conduction band lies too low. So four distorted starting structures were relaxed again at a k-point where that band lies 0.48 eV higher. None gave a settled structure with those electrons localised in the gap. A DX centre isn't ruled out."]}, "run_times": {"this_property": ["Our DFT code, r²SCAN single point, 2 runs (6 atoms): 6 s (81 k-points) and 8 s (243 k-points) on 4 vCPUs.", "Our DFT code, r²SCAN single point with band energies, 5 runs (6 atoms): from 3 s (81 k-points, bands at 19 k-points) to 16 s (81 k-points, bands at 69 k-points) on 4 vCPUs, summing to 39 s.", "Our DFT code, HSE06 single point with band energies (6 atoms, 144 k-points, bands at 2 k-points): 47 s on 16 vCPUs (AMD EPYC).", "Our DFT code, r²SCAN DFPT Γ-point phonons, permittivity and Born charges with their ground state (6 atoms, 196 k-points, further k-points of its own for the field's response): 79 s on 4 vCPUs (AMD EPYC 9R45).", "pydefect, finite-size charge corrections, 10 runs: 2 to 3 s each on 4 vCPUs (Intel Xeon), summing to 23 s.", "Its runs, timed or not, include those on the perfect crystal, and the semilocal search for the defect's structures."]}}